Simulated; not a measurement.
{"formula": "Na5PoO6", "space_group": "C2/m", "property": "relaxed structure and formation energy", "method": {"name": "r²SCAN", "program": "our DFT code", "known_error": "On oxides and halides in our tests, it missed measured formation enthalpies by 0.07 eV per atom and volumes by 1% on average."}, "notes": ["A learned potential took the relaxation's first steps, and DFT finished it. No distortion of lower symmetry was looked for, except any that an order of spins or orbitals brings, so the crystal may be unstable against one.", "The values with spin–orbit coupling rest on a further run, with no atom moved and the spins started along c. All the others leave it out. In our tests on six compounds, our DFT code and VASP differed by 0.01 eV per atom on average in the coupling's effect on the formation energy.", "The hull is built from a list of measured and predicted phases of these elements, in the same method. Most of those were relaxed by a learned potential and then loosely by DFT, which in a few left the potential's cell as it was.", "Without spin–orbit coupling, which lowers free atoms of Tl, Pb, Bi and Po, the cohesive energy is too high.", "The density takes Po's mass number as 209.", "The states at the Fermi level are averaged over about 0.1 eV.", "A label such as Na1 counts that element's sites, in the structure's order.", "The formation energy is relative to bcc Na, simple cubic Po and O₂ molecules.", "Our list of phases has no other structure of this formula, so none was compared.", "Nearly all the compounds of Po from which the hull is built are copies of like elements' compounds, so a missing competing phase is likelier than usual.", "Polonium has no stable isotope, so this crystal is radioactive.", "Without a U, r²SCAN can turn an insulating oxide or halide with moments into a metal.", "r²SCAN can give a metal moments that are too large, or that the real one lacks, and can choose the wrong order."], "caution": "Some of these results are doubtful; see the notes after them.", "values": {"formation_energy_eV_per_atom": -1.394, "energy_above_hull_meV_per_atom": 55, "cohesive_energy_eV_per_atom": 3.44, "band_gap_eV": 0.0, "states_at_fermi_level_per_eV_per_atom": 0.5, "unenhanced_sommerfeld_coefficient_mJ_per_K2_per_mol_of_atoms": 1.19, "density_g_per_cm3": 4.5, "volume_Å3_per_atom": 12.92, "magnetic_order": "ferromagnetic", "kind_of_order_is_decided_in_this_method": false, "net_moment_μB_per_formula_unit": 1.0, "formation_energy_with_spin_orbit_eV_per_atom": -1.334, "band_gap_with_spin_orbit_eV": 0.0, "states_at_fermi_level_with_spin_orbit_per_eV_per_atom": 0.5, "dimensions_of_bonding": 3, "is_polar": false, "nearest_neighbours_Å": {"Po–O": 2.06, "Na–O": 2.32}, "neighbours": {"Na1": "6 O (4 at 2.32 and 2 at 2.69 Å) [NaO₆ octahedron, uneven bonds, angles 78 to 102°]", "Na2": "6 O (2 at 2.37, 2 at 2.43 and 2 at 2.52 Å) [NaO₆ octahedron, angles 74 to 97°]", "Na3": "6 O (2 at 2.36, 2 at 2.38 and 2 at 2.43 Å) [NaO₆ octahedron, angles 75 to 98°]", "Po": "6 O at 2.06 Å [PoO₆ octahedron]", "O1": "1 Po at 2.06 Å and 5 Na (2 at 2.38, 2 at 2.43 and 1 at 2.69 Å)", "O2": "1 Po at 2.06 Å and 5 Na at 2.32 to 2.52 Å"}, "shortest_distances_of_other_pairs_Å": {"Na–Na": 3.21, "Na–Po": 3.26}, "lowest_mixture_of_other_formulas": [{"formula": "Na4PoO5", "space_group": "P-1", "share_of_atoms": 0.833, "formation_energy_eV_per_atom": -1.5, "structure_is_by_analogy": true}, {"formula": "Na2O2", "space_group": "P-62m", "share_of_atoms": 0.167, "formation_energy_eV_per_atom": -1.196, "structure_is_from": "the Materials Project"}], "energy_above_that_mixture_meV_per_atom": 55}, "structure": {"cell": {"a": 5.805, "b": 10.004, "c": 5.721, "beta": 111.06}, "sites": [["Na", "2a", 0, 0, 0], ["Na", "4g", 0, 0.3213, 0], ["Na", "4h", 0, 0.1694, 0.5], ["Po", "2d", 0, 0.5, 0.5], ["O", "4i", 0.2836, 0, 0.7177], ["O", "8j", 0.2197, 0.3548, 0.7259]], "relaxed_in": "r²SCAN", "before_relaxation": {"source": "a guess, made by putting other elements into another crystal's structure, with its cell estimated from like compounds, by learned potentials and a fit to DFT's volumes", "space_group": "C2/m", "cell": {"a": 5.804, "b": 9.914, "c": 5.705, "beta": 110.94}, "sites": [["Na", "2a", 0, 0, 0], ["Na", "4g", 0, 0.3246, 0], ["Na", "4h", 0, 0.1664, 0.5], ["Po", "2d", 0, 0.5, 0.5], ["O", "4i", 0.2859, 0, 0.718], ["O", "8j", 0.2215, 0.3529, 0.7273]]}}, "notes_on_the_results": {"notes": ["Through their 6 O, Na1 and Na2 each share edges with 10 Na and 2 Po, and corners with 4 Na (Na–O–Na 164 to 167°) and 2 Po. Through its 6 O, Na3 shares edges with 9 Na and 3 Po, and corners with 6 Na (Na–O–Na 164 to 167°). Through its 6 O, Po shares edges with 12 Na, and corners with 6 Na.", "The relaxed crystal is itself among the listed phases, one built by analogy with a form of Na₅TeO₆.", "The magnetic order is undecided, since the lowest states are too close to rank with confidence.", "Any gap is under 0.05 eV. Its Fermi level lies about 0.2 eV below a gap of about 1.7 eV, with 1 hole between them for every 12 atoms."]}, "run_times": {"relaxation_and_ground_state": ["The learned potential PET-MAD, first guess at the structure, which DFT may not use (12 atoms): 13 s on 4 vCPUs (AMD EPYC).", "Our DFT code, r²SCAN single point, 7 runs (12 atoms): from 16 s (5×5×5 k-mesh, light settings) to 4.6 min (5×5×5 k-mesh, spin-polarised, light settings) on 4 vCPUs (Intel Xeon), summing to 7.7 min.", "Our DFT code, r²SCAN single point, 19 runs (spin-polarised): from 11 s (12 atoms, 180 k-points, light settings) to 19 min (48 atoms, 240 k-points) on 16 vCPUs, summing to 32 min.", "Our DFT code, r²SCAN single point (48 atoms, 48 k-points, spin-polarised, light settings): 3.5 min on 32 vCPUs (Intel Xeon).", "Our DFT code, r²SCAN relaxation, 3 runs (spin-polarised): from 2.3 min (12 atoms, 294 k-points, 8 steps) to 24 min (48 atoms, 70 k-points, 9 steps) on 16 vCPUs (Intel Xeon), summing to 34 min.", "Our DFT code, r²SCAN single point with band energies, 2 runs (12 atoms, 960 k-points, spin-polarised): 71 s (bands at 10 k-points) and 2.3 min (bands at 454 k-points) on 16 vCPUs (Intel Xeon).", "Our DFT code, r²SCAN single point with density of states (12 atoms, 5×5×5 k-mesh, 10×10×10 k-mesh for the density of states, spin-polarised): 36 s on 16 vCPUs (Intel Xeon).", "Our DFT code, r²SCAN+SOC single point with density of states (12 atoms, 5×5×5 k-mesh, 10×10×10 k-mesh for the density of states): 6.0 min on 16 vCPUs (Intel Xeon).", "Together these used 23 vCPU-hours."]}}